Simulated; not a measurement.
{"film": "amorphous In–Ga–Zn oxide (In:Ga:Zn = 3:2:1)", "defect": "an oxygen vacancy", "method": "Plane-wave PAW DFT in VASP 6.6.1, with the potentials In_d, Ga_d_GW, Zn, O and H, at 450 eV, in a periodic amorphous cell of about 72 metal atoms, made self-consistent at the one k-point (¼, ¼, ¼). Each run begins with a rough one in PBEsol, which in a charged cell gives a BRMIX warning, as it starts from neutral atoms. Every run is a single point at a structure that r²SCAN relaxed in our DFT code, in a cell that a learned potential had quenched. A defect's structure is a minimum from a search about one site. It needn't be the lowest there, nor its charge the stable one. The cell has one defect for about 100 O, and a uniform background cancels any charge. Its O are matched to the perfect film's by the least movement, which also names any vacant site, and a distance from the defect is from the nearest of that site and its H. r²SCAN and LAK are meta-GGAs, and HSE06 is a screened hybrid. A shift is a core electron's binding energy, as XPS sees it, less its element's mean in the perfect cell. An initial-state shift has no hole, and is that of the depth of r²SCAN's 1s level, for the metals too. A shift with the hole comes from the cost in total energy of taking an electron from one atom's O 1s, In 3d, Ga 2p or Zn 2p shell and out of the cell, while the valence electrons relax, without spin, and the atoms and the other core electrons are held. That cost less the 1s level's depth is set against its mean over eight O, or two atoms of that metal, drawn at random from the perfect cell, and the difference is added to the initial-state shift. A defect's cell is aligned with the perfect one on the levels of the half of the atoms that lie furthest from the defect. The atoms described are any hydroxyl's O, the nearest metal to any H on metal and, where electrons are trapped, the nearby metal or pair of metals whose spheres gain most s electrons in r²SCAN. Beside an H, those must also match the metals that hold the electrons in our DFT code. If that leaves no O or no metal, the most changed one is added, which is that within 4 Å whose 1s level the defect moves most, up or down. In, Ga and Zn count as bonded to O within 2.65, 2.35 and 2.5 Å, and to H within 2.45, 2.2 and 2.25, and H to O within 1.3.", "film's_making": "The film is modelled by 8 cubic, periodic and stoichiometric cells of 174 atoms, with no surface and no hydrogen of their own. A learned potential cooled each from a melt, at 10 K/ps from 1,900 to 700 K, at no pressure. r²SCAN relaxed the cells to zero pressure, though a cube keeps a shear stress of about 1 GPa, and aged them: it put a vacancy (neutral, and +2) or a proton at each O, or a hydride beside each metal atom, relaxed, undid that and relaxed again, and kept any form that was over 0.04 eV lower with no O–O or metal–metal bond. A wider search can still find lower ones. A sputtered or ALD film isn't made so, and its structure may differ.", "known_errors": "An initial-state shift can have the wrong sign beside a defect: in our first 450 or so defects, r²SCAN's hole added 0.4 to 1.0 eV at a hydroxyl, and took 0.3 to 1.0 eV from a metal with trapped electrons, 0.2 ± 0.1 from a hydride's metal and 0.1 ± 0.2 from an O beside a vacancy. Beside a charged defect that was alone, with no free carriers, the shifts would be roughly 0.2 eV higher for each positive charge and lower for each negative one, which can be 100% of them, and that isn't added. The few drawn atoms leave the zero of the shifts with a hole unsure by about 0.04 eV, or 8% of a shift of 0.5 eV. In five defects' cells, a cutoff of 600 eV or four k-points moved r²SCAN's shifts by at most 0.01 eV, or 2% of their mean size. Between gases, such shifts were within about 5% of those of PySCF with all electrons, though each metal had only two or three gases. No larger cell was tried, and no second code has repeated a film.", "lab_check": "Against hydroxyls' measured O 1s shifts in eight crystalline hydroxides and oxyhydroxides, r²SCAN's were 14% (0.16 eV) off on average, mostly too small, which passes our bar of 25%. LAK's and HSE06's were 12% off. In amorphous InGaZnO₄, ZnGa₂O₄ and ZnAl₂O₄, seven separations of O 1s from a metal's line, less the same in that metal's own oxide, were 92% (0.23 eV) off in r²SCAN, which misses that bar, though the sources themselves scatter by 0.1 to 0.3 eV. The shifts of metal–metal bonds in GaSe and InSe had the right sign and were 33% too small, but are too few for a test. No shift at a vacancy or a hydride was checked.", "series": "XPS shifts: oxygen vacancies in amorphous In–Ga–Zn oxide (In:Ga:Zn = 3:2:1)", "cell": {"name": "cell 7, site 80", "atoms_with_no_defect": "In36 Ga24 Zn12 O102", "side_Å": 13.07, "film's_density_g/cm³": 6.15}, "charge": "0", "metals_about_the_vacant_site_in_the_perfect_film": "In2Ga2", "atoms_within_4_Å_of_the_defect_or_described_below,_by_their_numbers_in_this_cell,_xyz_in_Å": "the vacant site: 0.00 0.00 0.00; Ga 46: 1.06 -0.95 0.86; Ga 54: 0.51 1.43 0.91; In 15: -2.01 0.30 -0.12; O 90: -1.41 -1.46 -1.01; In 5: 0.50 -1.10 -2.03; O 126: -0.41 0.79 -2.30; O 170: -1.01 2.34 0.12; O 84: 1.34 -2.28 -0.48; O 120: -0.03 -1.79 2.08; O 143: 1.60 2.31 -0.37; O 98: 0.76 1.31 2.74; O 108: 2.62 -0.24 -1.73; O 136: -2.56 0.43 1.87; O 85: 2.92 -0.77 1.15; In 29: 0.28 2.87 -1.97; Ga 57: 3.03 1.44 -1.09; O 164: -3.55 1.56 -0.93", "about_this_form": ["The film doesn't go back once this defect is undone, so its changes include a lasting rearrangement."], "atoms": [{"line": "O 1s of atom 126", "is": "the most changed O within 4 Å", "neighbours_(and_how_many_O_each_metal_has)": "Ga at 1.84 Å (4 O), In at 2.12 Å (5 O), In at 2.21 Å (6 O)", "from_the_defect_Å": 2.47, "in_the_perfect_film": "Ga at 1.86 Å (5 O), In at 2.10 Å (6 O), In at 2.12 Å (6 O)", "moved_from_there_Å": 0.67, "initial-state_shift_in_r²SCAN_eV": 0.5, "of_which_the_change_from_the_perfect_film_eV": 1.04, "shift_with_the_hole_eV": {"r²SCAN": 0.44, "LAK": 0.46, "HSE06": 0.44}}, {"line": "Ga 2p of atom 46", "is": "a metal with a share of the trapped electrons", "neighbours": "O at 1.83, 1.89 and 1.91 Å; nearest metal Ga at 2.44 Å", "from_the_defect_Å": 1.66, "in_the_perfect_film": "O at 1.79, 1.83, 1.89 and 1.90 Å; nearest metal Ga at 2.93 Å", "moved_from_there_Å": 0.26, "s_electrons_gained_in_r²SCAN": 0.08, "initial-state_shift_in_r²SCAN_eV": 0.23, "of_which_the_change_from_the_perfect_film_eV": 0.11, "shift_with_the_hole_eV": {"r²SCAN": -0.32, "LAK": -0.35, "HSE06": -0.38}}, {"line": "Ga 2p of atom 54", "is": "a metal with a share of the trapped electrons", "neighbours": "O at 1.85, 1.90 and 1.95 Å; nearest metal Ga at 2.44 Å", "from_the_defect_Å": 1.77, "in_the_perfect_film": "O at 1.82, 1.86, 1.88 and 1.88 Å; nearest metal Ga at 2.93 Å", "moved_from_there_Å": 0.29, "s_electrons_gained_in_r²SCAN": 0.08, "initial-state_shift_in_r²SCAN_eV": 0.5, "of_which_the_change_from_the_perfect_film_eV": 0.25, "shift_with_the_hole_eV": {"r²SCAN": -0.01, "LAK": -0.04, "HSE06": -0.03}}], "other_atoms_within_4_Å": {"columns": "the atom (and its neighbours), its distance from the defect in Å, its initial-state shift in r²SCAN, and the change in that from the perfect film, in eV", "rows": ["In 15 (4 O, was 6 O) 2.04 0.67 0.54", "O 90 (In3, was In2Ga) 2.27 -0.20 0.72", "In 5 (5 O, was 6 O) 2.37 0.48 0.41", "O 170 (In2Ga2, was InGa2) 2.55 0.64 0.50", "O 84 (In2Ga2) 2.69 0.43 0.08", "O 120 (InGa2) 2.74 -0.01 0.04", "O 143 (InGa2) 2.83 0.50 0.24", "O 98 (In2Ga) 3.13 -0.10 -0.14", "O 108 (In2GaZn) 3.15 0.51 0.04", "O 136 (In3) 3.20 -0.02 0.19", "O 85 (InGaZn) 3.23 -0.34 -0.14", "In 29 (6 O) 3.50 -0.09 0.29", "Ga 57 (4 O) 3.53 0.35 0.13", "O 164 (In2Ga2) 3.99 0.72 0.37"]}, "initial-state_shifts_in_r²SCAN_of_the_cell's_101_O": {"mean_change_from_the_perfect_film_of_the_11_within_4_Å_eV": 0.27, "greatest_eV": {"here": 0.76, "at_the_same_sites_in_the_perfect_film": 0.69}, "number_over_+0.8_eV": {"here": 0, "at_the_same_sites_in_the_perfect_film": 0}}, "mean_seconds_for_one_hole_on_16_vCPUs,_with_the_last_two_starting_from_r²SCAN's_orbitals": {"the start in PBEsol": 282, "r²SCAN": 472, "LAK": 628, "HSE06": 3358}, "run_times": ["r²SCAN ground state, with core levels and field gradients, in VASP, 2 runs (173 to 174 atoms): 902 to 1,096 s each on 16 vCPUs (AMD EPYC, Intel Xeon).", "single points with a core hole in r²SCAN, then LAK, then HSE06, in VASP, 3 runs (173 atoms): 3,679 to 5,457 s each on 16 vCPUs (AMD EPYC).", "LAK ground state, with core levels and field gradients, in VASP (173 atoms): 788 s on 16 vCPUs (AMD EPYC).", "HSE06 ground state, with core levels and field gradients, in VASP (173 atoms): 3,007 s on 16 vCPUs (Intel Xeon)."]}